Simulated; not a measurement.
{"formula": "Ag2BeSiSe4", "space_group": "I-4", "property": "dielectric response", "method": {"name": "r²SCAN perturbation theory, at 0 K", "program": "dft"}, "notes": ["The indices and the reflectance, at normal incidence, hold well below the gap and above the vibrations, and the polarisability is by Clausius and Mossotti's relation. A single permittivity is a mean over directions, and the single index and the reflectance follow from the mean electronic permittivity. The principal indices are listed lowest first, and the birefringence is their spread.", "Tensors have x along a and y in the plane of a and b, and a Born tensor is that of the atom at its site's listed position, with a row for each direction of the field. An element's sites are numbered in the structure's order.", "The listed frequencies are harmonic, at Γ and transverse, with each degenerate set given once. Stability away from Γ wasn't calculated.", "The static permittivity is for a cell that keeps its shape, so it leaves out any part from a piezoelectric strain.", "The remaining notes are on the crystal's structure and ground state.", "r²SCAN puts Cu's and Ag's filled d levels too high, so such a compound's gap is typically 0.6 to 1.1 eV too narrow, and can close."], "caution": "Some of these results are doubtful; see the notes after them.", "values": {"static_permittivity": 9.36, "electronic_permittivity": 6.87, "ionic_permittivity": 2.49, "refractive_index": 2.62, "principal_refractive_indices": [2.563, 2.651, 2.651], "birefringence": 0.088, "reflectance_below_the_gap": 0.201, "electronic_polarisability_Å3_per_formula_unit": 28.2, "static_permittivity_tensor": [[9.6, 0, 0], [0, 9.6, 0], [0, 0, 8.87]], "electronic_permittivity_tensor": [[7.03, 0, 0], [0, 7.03, 0], [0, 0, 6.57]], "born_charges_e": [{"site": "Ag1", "mean": 1.12, "tensor": [[1.19, -0.06, 0], [0.06, 1.19, 0], [0, 0, 0.97]]}, {"site": "Ag2", "mean": 1.19, "tensor": [[1.35, 0.08, 0], [-0.08, 1.35, 0], [0, 0, 0.87]]}, {"site": "Be", "mean": 1.88, "tensor": [[1.86, -0.35, 0], [0.35, 1.86, 0], [0, 0, 1.9]]}, {"site": "Si", "mean": 2.78, "tensor": [[2.76, -0.08, 0], [0.08, 2.76, 0], [0, 0, 2.81]]}, {"site": "Se", "mean": -1.74, "tensor": [[-1.6, 0.24, 0.06], [0.03, -1.98, -0.7], [-0.01, -0.59, -1.64]]}], "infrared_active_frequencies_cm-1": [28, 55, 68, 101, 151, 163, 169, 182, 376, 389, 442, 467], "permittivity_that_each_adds": [0.16, 0.03, 0.07, 0.55, 0.1, 0.17, 0.08, 0.0, 0.46, 0.45, 0.04, 0.38], "other_optical_frequencies_cm-1": [155, 174, 223], "highest_polar_longitudinal_frequency_cm-1": 489}, "structure": {"cell": {"a": 5.907, "c": 10.243}, "sites": [["Ag", "2a", 0, 0, 0], ["Ag", "2c", 0, 0.5, 0.25], ["Be", "2b", 0, 0, 0.5], ["Si", "2d", 0, 0.5, 0.75], ["Se", "8g", 0.1946, 0.2484, 0.6219]], "relaxed_in": "r²SCAN", "starting_structure": "a calculated one from the Alexandria database"}, "ground_state": {"method": "r²SCAN", "program": "dft", "energy_above_hull_meV_per_atom": 17, "magnetic_order": "none"}, "notes_on_the_results": {"notes": ["The k-mesh may be coarse for the vibrations. It wasn't refined further, since a small error in their forces would change the static permittivity by under 4%.", "Of the 2.49 that the ions add to the mean permittivity, 0.55 comes from the vibration at 101 cm⁻¹ (kinetic energy 53% Ag and 39% Se), 0.46 from that at 376 cm⁻¹ (58% Si, 23% Se and 19% Be) and 0.45 from that at 389 cm⁻¹ (73% Si and 18% Se). The lowest vibration that adds 0.1 or more is at 28 cm⁻¹ (67% Ag and 32% Se), and adds 0.16. The polar vibrations' mean frequency, weighted by what each adds and taken over inverse squares, is 90 cm⁻¹.", "The lowest optical vibration's kinetic energy is 67% Ag and 32% Se, and the highest one's 85% Be."], "on_the_method": {"known_error": "In our tests against measurements, in r²SCAN, electronic permittivities over 5, in transition metals' compounds, were typically 16% too high (12 crystals), and static ones under 20 in those compounds were 13% off (10, mostly measured at room temperature)."}}, "run_times": {"this_property": ["r²SCAN DFPT Γ-point phonons, permittivity and Born charges with their ground state (8 atoms, 5×5×5 k-mesh, further k-points of its own for the field's response): 58 s on 16 vCPUs (AMD EPYC)."]}}